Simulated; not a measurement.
{"material": "amorphous Al₅₁Mg₂₉Y₂₀ oxynitride with 11% N", "nominal_atomic_percent": {"Al": 22.33, "Mg": 12.7, "N": 6.18, "O": 50.04, "Y": 8.76}, "how_its_cells_were_made": "The learned potential PET-MAD-S 1.6 cooled 6 melts of about 98 atoms (starting temperature 3300 to 4200 K) at 74 to 92 K/ps, with its pressure corrected to DFT's, to 45% of their starting temperature, and then to 300 K in a few ps. VASP, in r²SCAN+rVV10 without spin, then relaxed each glass's atoms and volume at 0 K. Springs kept the hot anions from pairing. So fast a quench leaves more disorder than a real glass has, and the composition may really crystallise or unmix.", "cell": "Number 2 of 6. One cell's values scatter about the glass's.", "atoms_in_the_cell": {"Al": 22, "Mg": 13, "N": 6, "O": 49, "Y": 8}, "structure": {"method": "A learned potential's quench, last relaxed in r²SCAN+rVV10 by our DFT code.", "cubic_cell_side_angstrom": 10.542, "positions_angstrom": {"Al": [[10.07, 0.03, 4.71], [10.37, 8.59, 2.06], [4.06, 5.67, 8.05], [3.89, 8.15, 9.08], [0.22, 6.0, 1.77], [7.87, 8.49, 4.55], [0.5, 3.68, 0.23], [9.57, 2.43, 5.86], [3.09, 2.35, 10.07], [8.52, 5.74, 3.53], [2.03, 9.99, 6.97], [4.29, 5.19, 3.6], [9.65, 5.34, 6.27], [5.18, 3.14, 1.43], [9.49, 9.68, 9.92], [8.81, 3.7, 8.65], [0.69, 1.6, 8.51], [7.95, 4.1, 1.05], [1.95, 9.65, 9.99], [3.2, 5.35, 0.62], [9.94, 2.97, 2.92], [5.88, 3.23, 9.07]], "Mg": [[4.83, 10.35, 0.16], [4.65, 1.99, 4.09], [1.37, 6.22, 4.44], [7.35, 0.8, 5.15], [5.17, 9.63, 3.06], [9.92, 8.37, 6.88], [2.79, 7.97, 1.77], [5.84, 5.82, 9.88], [2.56, 3.39, 2.61], [8.09, 1.07, 7.81], [2.09, 9.13, 4.47], [9.16, 6.46, 9.58], [1.9, 7.02, 7.04]], "N": [[3.84, 6.28, 9.76], [2.21, 8.75, 8.32], [9.33, 4.22, 10.38], [7.3, 2.85, 8.12], [3.5, 3.55, 0.78], [5.12, 3.66, 3.13]], "O": [[1.03, 7.23, 2.74], [5.07, 9.61, 8.86], [1.09, 9.17, 0.92], [6.23, 8.25, 3.96], [9.71, 7.09, 0.93], [10.05, 4.85, 3.0], [2.79, 0.69, 0.07], [0.73, 2.7, 1.75], [9.02, 9.54, 1.17], [10.29, 1.82, 4.2], [4.56, 2.59, 5.99], [6.02, 0.69, 3.71], [8.44, 10.09, 4.03], [8.06, 8.24, 6.26], [5.07, 5.73, 5.08], [3.75, 6.19, 2.15], [4.78, 7.31, 7.62], [2.54, 4.67, 4.1], [6.32, 4.01, 0.18], [6.13, 9.43, 1.38], [2.65, 7.43, 5.22], [3.47, 8.81, 0.15], [4.43, 2.24, 8.94], [1.44, 2.83, 9.53], [0.08, 3.91, 5.82], [6.62, 0.04, 6.8], [7.22, 7.11, 9.93], [9.06, 5.3, 7.91], [0.44, 9.81, 3.34], [9.29, 0.67, 6.22], [9.87, 2.46, 7.86], [3.5, 9.92, 5.95], [0.68, 9.59, 5.87], [5.66, 1.52, 0.93], [0.37, 0.14, 9.45], [3.26, 9.47, 2.95], [8.23, 5.39, 5.19], [5.51, 4.74, 8.17], [2.7, 1.8, 3.73], [2.68, 5.16, 7.15], [8.02, 10.43, 9.34], [1.95, 1.22, 7.32], [8.84, 7.51, 3.4], [7.56, 5.5, 2.08], [0.19, 6.7, 6.09], [1.36, 5.19, 0.73], [9.48, 8.29, 8.81], [7.92, 2.69, 5.29], [8.41, 2.71, 2.09]], "Y": [[6.4, 4.06, 6.0], [4.72, 7.81, 5.53], [1.85, 0.53, 2.19], [4.7, 0.74, 7.28], [7.48, 7.75, 1.46], [7.41, 0.64, 1.93], [7.05, 8.77, 8.22], [2.41, 3.34, 5.89]]}}, "density": {"method": "The volume that VASP's r²SCAN+rVV10 gave after the learned potential's quench.", "known_error": "It was 4% from the measured density (root mean square) in 45 oxide glasses and dense films.", "g_per_cm3": 3.53}, "thermal_conductivity": {"method": "Calculated by the harmonic theory of Allen and Feldman, in r²SCAN+rVV10 without spin, by our plane-wave PAW DFT code. That relaxed the cell's atoms again at its volume, to 0.003 eV/Å, and found its force constants by perturbation theory, at 500 eV and Γ. They were interpolated to 4×4×4 wavevectors, with the long-ranged forces of the Born charges. A mode's diffusivity sums its couplings to the others by the heat flux, and we gave that sum's delta function a Gaussian's standard deviation of 1.4 meV, which is four spacings of the lower half of the modes. The modes have Bose–Einstein statistics, and the structure is frozen at every temperature. Anharmonicity, the long free paths of sound waves, any electrons' heat and a film's interfaces are left out.", "known_error": "It usually reads low, and it failed its check on films. For about 55 bulk oxide glasses at room temperature, it gave a median 0.8 of the measured value, and 0.65 to 1.1 for eight in ten. About a quarter of those were measured as diffusivities, which we multiplied by our own heat capacities. For 19 oxide and nitride films the median was 0.8 too, but that range was 0.5 to 1.6, and it predicted the changes between one laboratory's films no better than assuming none. In–Zn and In–Ga–Zn oxides read 0.45 to 0.75, and no oxide of Hf or Zr could be checked. Other temperatures are nearly unchecked, and the cold values can be much lower still, as Si₃N₄'s was at 100 K.", "at_300_k_w_per_m_k": 1.18, "along_x_y_and_z_at_300_k_w_per_m_k": [1.09, 1.3, 1.13], "by_temperature_w_per_m_k": {"100 K": 0.498, "150 K": 0.752, "200 K": 0.942, "250 K": 1.08, "300 K": 1.18, "400 K": 1.3, "500 K": 1.37, "600 K": 1.41}}, "dielectric_response": {"method": "Perturbation theory in r²SCAN+rVV10 by our DFT code, on a shifted 2×2×2 mesh, with the ions' part from the harmonic modes at Γ. One soft mode can dominate that part in a cell.", "known_error": "These weren't themselves checked against measurements. In 356 oxide cells both constants were a median 2% above those of a method in VASP, whose static constant erred by about 25% against measured oxides. That one was 1.6 to 1.8 times too high for five of nine films with much La or Zr, and only 0.4 to 0.6 of the four highest measured constants, those of Nb₂O₅, SrTa₂O₆, LaLuO₃ and a bismuth borate.", "electronic_dielectric_constant": 3.22, "static_dielectric_constant": 10.3, "mean_born_charges_e": {"Al": 2.62, "Mg": 1.94, "N": -2.2, "O": -2.01, "Y": 3.62}}, "run_times": ["r²SCAN+rVV10 relaxation, perturbation theory with a field and Allen–Feldman sums in our DFT code (98 atoms): 409 s on 16 vCPUs (AMD EPYC)."]}